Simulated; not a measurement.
{"formula": "Pd5Pt2Ag2", "space_group": "P-1", "property": "plasma frequency and Fermi velocity", "method": {"name": "r²SCAN", "program": "The DFT code and BoltzTraP2 26.3.1", "known_error": "In our tests on 28 metals, its plasma frequencies missed the measured ones by 13% in the median and were mostly too high, most of all in the magnets Fe and FeSn, at 1.7 and 2.6 times the measured."}, "notes": ["These are the figures of the magnetic order that is given, and can change much with that order."], "caution": "Some of these results are doubtful; see the notes after them.", "structure": {"cell": {"a": 4.826, "b": 4.828, "c": 7.402, "alpha": 90.02, "beta": 108.62, "gamma": 119.9}, "sites": [["Pd", "1a", 0, 0, 0], ["Pd", "2i", 0.2275, 0.4514, 0.3331], ["Pd", "2i", 0.4441, 0.8857, 0.6677], ["Pt", "2i", 0.3315, 0.6699, 0.9997], ["Ag", "2i", 0.1078, 0.2199, 0.6647]], "relaxed_in": "r²SCAN", "starting_structure": "a calculated one from the Alexandria database"}, "values": {"plasma_frequency_eV": null, "rms_fermi_velocity_1e5_m_per_s": null, "resistivity_times_mean_free_path_1e-16_ohm_m2": null, "spin_polarisation_of_current_percent": null}, "ground_state": {"method": "r²SCAN", "program": "dft", "energy_above_hull_meV_per_atom": 34, "magnetic_order": "ferromagnetic", "kind_of_order_is_decided_in_this_method": false}, "notes_on_the_results": {"notes": ["The sums over the Fermi surface are at 300 K, without spin–orbit coupling. The plasma frequency is Drude's, unscreened. All electrons are taken to have one mean free path λ, which isn't calculated. Correlations that make electrons heavier are left out. The figures below failed a check, so they are only a guide, and aren't given as values.", "The plasma frequency is 5.00 eV at 5° from [110], 4.83 at 6° from [1−10] and 3.77 at 5° from the normal to the ab plane, with a root mean square of 4.57. The root-mean-square velocity is 3.41 × 10⁵ m/s.", "The resistivity times λ is 9.02 × 10⁻¹⁶ Ω m² at 11° from the normal to the ac plane, 9.44 at 12° from a and 13.0 at 12° from the normal to the ab plane, with a harmonic mean of 10.2.", "The mean plasma frequency is 3.56 eV for the majority spin and 2.86 eV for the minority spin, which add in squares. In these sums the two spins have 0.33 and 0.73 states per eV and atom, with root-mean-square velocities of 4.80 and 2.56 × 10⁵ m/s. With one relaxation time, the current's spin polarisation is 22%, in favour of the majority spin.", "These figures fail our check of the slopes at some points, where the interpolated ones are about 6% too shallow.", "The remaining notes are on the crystal's structure and ground state.", "The magnetic order is undecided, since the lowest states are too close to rank with confidence. DFT often gives a metal weak moments that the real one lacks, so this one's may not be real.", "Spin–orbit coupling takes the ground state's largest spin moment from 0.26 to 0.08 μB."]}, "run_times": {"this_property": ["r²SCAN single point with band energies, 62 runs (9 atoms, 600 k-points, spin-polarised): from 38 s to 70 s (both of those: bands at 454 k-points) on 16 vCPUs, summing to 52 min.", "BoltzTraP2, band interpolation and Boltzmann transport, 3 runs (9 atoms): from 24 s (19 bands, 302 irreducible k-points) to 45 s (20 bands, 2,091 irreducible k-points) on 4 vCPUs (Intel Xeon), summing to 1.7 min.", "BoltzTraP2, band interpolation and Boltzmann transport, 2 runs (9 atoms, 20 bands): 98 s (5,882 irreducible k-points) and 13 min (16,802 irreducible k-points) on 32 vCPUs.", "Together these used 22 vCPU-hours."]}}